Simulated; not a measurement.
{"material": "amorphous Si₅₄Al₄₆ oxide", "family": "silicate glasses and oxynitrides", "design": {"base": "Si", "second": "Al", "second_percent": 46, "third": null, "third_percent": 0, "fourth": null, "fourth_percent": 0, "nitrogen": 0}, "nominal_atomic_percent": {"Al": 16.61, "O": 63.9, "Si": 19.49}, "method": "One cell of this glass, which learned potentials quenched from the melt and DFT then relaxed. One cell's values scatter about the glass's. Springs kept the hot anions from pairing. So fast a quench leaves more disorder than a real glass has, and the composition may really crystallise or unmix. VASP then calculated the cells in r²SCAN+rVV10 at one k-point, without spin. A cell counts as relaxed if no force is over 0.15 eV/Å. A learned potential proposes how the ions follow a strain or a field, and directions in which it slides are pinned. That can leave one cell's modulus a fifth too high. The moduli are Voigt's averages, an upper bound. Neighbours are counted within 1.32 times the cation's usual distance to its three nearest anions, and their means are over the cations. The mean bond length averages each kind of bond's median. The formation energy is from the elements' crystals and molecules, whose runs had their own cutoff and k-meshes, with no correction. The electrons' responses are plain r²SCAN's. The spectrum is of independent electrons on a finer mesh, with the empty bands raised by HSE06's shift. Tauc's line is fitted where α is 30,000 to 200,000 per cm, and no gap is given where it ends well below the cells' lowest transitions. The index is at 633 nm, from ε∞ in a finite field, with that spectrum's dispersion.", "check_against_measurements": {"summary": "Against measurements on dense films and bulk glasses of oxides and oxynitrides, this method's mean error, and its root-mean-square error in a change, were: density 1% low and 5% (45 cases); Young's modulus 18% low and 21% (29 cases); index 1% high and 3% (34 cases); dielectric constant κ 3% low and 37% (76 cases); Tauc gap 13% low and 23% (31 cases, and 1 with no value). Over amorphous materials of all sorts, they were 1% high and 2% for 50 bond lengths, and 1% high and 13% for 53 coordination numbers. No formation energy or thermal conductivity was compared.", "properties": {"density": {"bar": "met", "least_change_taken_as_resolved": "12%"}, "Young's modulus": {"bar": "missed, with an error in a change of 21% (23% among films), against a bar of 11% and 64% for predicting no change", "least_change_taken_as_resolved": "26%"}, "refractive index": {"bar": "missed, with an error in a change of 4.1% among films, against a bar of 3.5% and 19% for predicting no change", "least_change_taken_as_resolved": "7%"}, "dielectric constant κ": {"bar": "missed, with an error in a change of 37% (45% among films), against a bar of 15% and 90% for predicting no change", "least_change_taken_as_resolved": "57%"}, "Tauc gap": {"bar": "missed, with an error in a change of 23%, against a bar of 9% and 39% for predicting no change", "least_change_taken_as_resolved": "26%"}, "mean bond length": {"bar": "missed, with an error in a change of 2.7% among films, against a bar of 2% and 22% for predicting no change", "least_change_taken_as_resolved": "4%"}, "mean coordination number": {"bar": "missed, with an error in a change of 13% (15% among films), against a bar of 10% and 69% for predicting no change", "least_change_taken_as_resolved": "17%"}}}, "atoms_in_the_cell": {"Al": 16, "O": 62, "Si": 19}, "density_g_per_cm3": 2.549, "youngs_modulus_gpa": 75.742, "mean_coordination": 4.114, "mean_bond_length_angstrom": 1.699, "formation_energy_ev_per_atom": -3.029, "static_dielectric_constant": 5.684, "refractive_index": 1.545, "tauc_gap_ev": 6.212, "bulk_modulus_gpa": 38.745, "shear_modulus_gpa": 32.253, "electronic_dielectric_constant": 2.359, "hse06_gap_between_levels_at_gamma_ev": 5.892, "failures": [], "structure_from_the_learned_potential": {"cubic_cell_side_angstrom": 10.855, "positions_angstrom": {"Al": [[2.23, 4.246, 9.458], [1.354, 0.731, 2.966], [1.857, 6.02, 1.454], [0.442, 0.759, 0.319], [8.833, 2.344, 10.224], [1.485, 8.564, 5.623], [0.856, 6.28, 4.455], [6.877, 6.605, 2.166], [7.074, 2.717, 1.491], [1.93, 10.24, 8.628], [0.621, 7.207, 7.922], [9.872, 5.306, 2.539], [5.05, 10.253, 9.321], [7.421, 4.604, 9.493], [8.859, 1.294, 5.333], [5.958, 10.581, 6.229]], "O": [[1.396, 2.041, 1.621], [9.907, 5.364, 4.347], [9.08, 3.889, 9.144], [4.625, 0.773, 6.06], [7.364, 3.879, 2.823], [7.803, 6.183, 10.033], [9.717, 4.592, 6.792], [9.525, 8.179, 10.519], [6.521, 7.346, 3.631], [7.404, 5.074, 5.203], [7.11, 7.953, 0.914], [10.284, 6.243, 8.681], [6.287, 1.194, 1.96], [5.634, 5.658, 1.511], [0.427, 9.879, 5.653], [10.184, 10.694, 10.234], [3.819, 0.942, 0.966], [8.506, 3.043, 5.005], [8.664, 6.315, 1.67], [4.814, 7.101, 8.161], [0.882, 4.083, 8.389], [2.38, 7.68, 1.451], [7.665, 0.455, 6.42], [8.617, 1.733, 1.173], [6.061, 10.012, 10.68], [4.253, 0.918, 9.253], [7.314, 3.346, 10.727], [10.259, 3.81, 1.84], [8.753, 0.704, 3.722], [5.996, 2.556, 4.841], [2.249, 5.316, 4.779], [10.657, 0.249, 1.981], [3.469, 3.105, 5.474], [8.114, 1.254, 9.022], [8.241, 10.066, 1.561], [6.248, 10.27, 7.999], [2.205, 6.944, 8.578], [1.908, 0.255, 10.23], [3.961, 8.235, 3.565], [1.254, 4.732, 0.223], [3.764, 4.787, 8.946], [5.011, 3.201, 1.723], [1.531, 7.951, 3.984], [5.875, 9.317, 5.136], [2.899, 8.539, 6.634], [0.57, 7.107, 6.142], [10.677, 2.371, 10.596], [6.286, 4.802, 8.23], [2.223, 10.111, 2.638], [0.551, 6.098, 2.62], [4.03, 1.433, 3.515], [3.087, 4.965, 1.973], [5.764, 9.562, 2.456], [4.409, 5.334, 6.4], [4.798, 4.733, 3.906], [3.531, 9.288, 8.921], [8.771, 9.606, 8.338], [10.227, 1.326, 6.345], [1.698, 0.493, 7.343], [1.33, 1.21, 4.613], [0.491, 8.956, 8.653], [2.588, 2.759, 10.252]], "Si": [[4.6, 4.709, 2.261], [10.266, 4.674, 8.317], [9.929, 9.358, 9.454], [3.213, 1.33, 10.374], [6.984, 3.711, 4.377], [4.46, 1.941, 5.015], [3.652, 4.689, 5.147], [3.403, 7.865, 8.019], [0.591, 3.312, 0.887], [7.825, 0.045, 8.056], [4.746, 1.596, 2.079], [8.409, 7.179, 0.203], [0.76, 0.567, 6.008], [9.025, 0.484, 2.171], [8.961, 4.607, 5.441], [4.841, 5.439, 7.967], [2.549, 8.551, 2.8], [6.739, 9.604, 1.196], [5.525, 8.604, 3.762]]}}, "structure_relaxed_by_dft": {"cubic_cell_side_angstrom": 10.844, "positions_angstrom": {"Al": [[2.228, 4.245, 9.451], [1.356, 0.737, 2.964], [1.848, 6.021, 1.44], [0.452, 0.756, 0.325], [8.831, 2.346, 10.219], [1.479, 8.56, 5.614], [0.841, 6.277, 4.445], [6.867, 6.588, 2.155], [7.063, 2.714, 1.489], [1.924, 10.227, 8.625], [0.626, 7.201, 7.918], [9.858, 5.3, 2.535], [5.05, 10.256, 9.312], [7.408, 4.59, 9.476], [8.856, 1.294, 5.332], [5.961, 10.567, 6.225]], "O": [[1.395, 2.042, 1.63], [9.896, 5.362, 4.342], [9.074, 3.883, 9.143], [4.619, 0.759, 6.062], [7.359, 3.873, 2.821], [7.788, 6.168, 10.012], [9.694, 4.608, 6.797], [9.519, 8.165, 10.503], [6.513, 7.32, 3.626], [7.384, 5.067, 5.206], [7.104, 7.941, 0.912], [10.287, 6.236, 8.689], [6.286, 1.187, 1.966], [5.622, 5.649, 1.495], [0.427, 9.881, 5.646], [10.186, 10.675, 10.235], [3.809, 0.94, 0.97], [8.507, 3.042, 5.005], [8.651, 6.297, 1.66], [4.822, 7.098, 8.15], [0.886, 4.07, 8.376], [2.377, 7.68, 1.437], [7.662, 0.456, 6.411], [8.61, 1.731, 1.171], [6.063, 10.01, 10.668], [4.275, 0.944, 9.248], [7.306, 3.343, 10.717], [10.249, 3.803, 1.839], [8.74, 0.705, 3.724], [5.989, 2.549, 4.844], [2.226, 5.301, 4.77], [10.651, 0.251, 1.987], [3.465, 3.101, 5.481], [8.109, 1.254, 9.021], [8.236, 10.051, 1.562], [6.244, 10.261, 7.992], [2.209, 6.951, 8.58], [1.914, 0.266, 10.213], [3.954, 8.212, 3.566], [1.237, 4.74, 0.207], [3.756, 4.791, 8.933], [5.009, 3.191, 1.725], [1.525, 7.944, 3.977], [5.872, 9.298, 5.137], [2.897, 8.527, 6.621], [0.57, 7.101, 6.139], [10.671, 2.365, 10.584], [6.277, 4.772, 8.206], [2.229, 10.109, 2.641], [0.548, 6.095, 2.61], [4.025, 1.429, 3.519], [3.07, 4.951, 1.942], [5.758, 9.544, 2.459], [4.395, 5.345, 6.384], [4.771, 4.728, 3.892], [3.534, 9.294, 8.907], [8.765, 9.596, 8.326], [10.22, 1.334, 6.353], [1.708, 0.498, 7.342], [1.331, 1.226, 4.612], [0.494, 8.952, 8.635], [2.591, 2.771, 10.263]], "Si": [[4.584, 4.701, 2.247], [10.259, 4.669, 8.316], [9.923, 9.347, 9.443], [3.219, 1.338, 10.363], [6.983, 3.699, 4.378], [4.452, 1.934, 5.022], [3.636, 4.684, 5.137], [3.411, 7.864, 8.011], [0.596, 3.311, 0.885], [7.82, 0.048, 8.049], [4.743, 1.587, 2.084], [8.398, 7.164, 0.192], [0.767, 0.58, 6.009], [9.019, 0.483, 2.172], [8.948, 4.611, 5.442], [4.839, 5.434, 7.949], [2.547, 8.545, 2.795], [6.734, 9.589, 1.196], [5.52, 8.58, 3.765]]}}, "run_times": ["melt and quench on the learned potential PET-MAD-S 1.6, 3 runs (97 atoms): 6,291 to 6,544 s each on 4 vCPUs (AMD EPYC).", "r²SCAN+rVV10 relaxation in VASP, 6 runs (97 atoms): 187 to 283 s each on 16 vCPUs (AMD EPYC, Intel Xeon).", "r²SCAN response to a field in VASP, 4 runs (97 atoms): 554 to 899 s each on 16 vCPUs (AMD EPYC, Intel Xeon).", "r²SCAN+rVV10 force constants in VASP, 4 runs (97 atoms): 357 to 645 s each on 16 vCPUs (AMD EPYC, Intel Xeon).", "r²SCAN+rVV10 elastic constants in VASP, 6 runs (97 atoms): 476 to 868 s each on 16 vCPUs (AMD EPYC, Intel Xeon).", "HSE06 levels in VASP, 4 runs (97 atoms): 97 to 128 s each on 16 vCPUs (AMD EPYC).", "r²SCAN optical spectrum in VASP, 4 runs (97 atoms): 297 to 627 s each on 16 vCPUs (AMD EPYC, Intel Xeon).", "melt and quench on the learned potential PET-MAD-S 1.6 (with VASP's single points, to correct its pressure), 3 runs (97 atoms): 6,417 to 6,493 s each on 4 vCPUs (AMD EPYC).", "r²SCAN response to a field in VASP (again, by damped steps, as the Born charges had missed their sum rule), 2 runs (97 atoms): 1,303 to 1,658 s each on 16 vCPUs (AMD EPYC)."]}